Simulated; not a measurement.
{"material": "perovskite SrTiO₃ with 1 La for Sr and 1 Na for Sr in 8 formula units, in the lowest arrangement found, stress-free", "wanted": "its permittivity, soft modes and gap, as a capacitor's dielectric", "series": ["perovskite SrTiO₃ with 1 La for Sr in 8 formula units, made neutral, in the lowest arrangement found, stress-free: what makes it neutral changes", "perovskite SrTiO₃ with 1 La for Sr and 1 M for Sr in 8 formula units, in the lowest arrangement found, stress-free: M changes", "perovskite SrTiO₃ with n times 1 La for Sr and 1 Na for Sr, in the lowest arrangement found, stress-free: the share changes", "perovskite SrTiO₃ with 1 M for Sr and 1 Na for Sr in 8 formula units, in the lowest arrangement found, stress-free: M changes", "perovskite ATiO₃ with 1 La for A and 1 Na for A in 8 formula units, in the lowest arrangement found, stress-free: A changes", "perovskite SrMO₃ with 1 La for Sr and 1 Na for Sr in 8 formula units, in the lowest arrangement found, stress-free: M changes"], "method": "Plane-wave PAW DFT in VASP 6.6.1 (a patched build, r10), at 0 K and without spin, in a neutral periodic cell, Sr₆LaNaTi₈O₂₄. It has a cutoff of 600 eV, mostly the GW potentials, a correction for Pulay stress, and 8 k-points, moved a quarter of a step off Γ. The learned potential PET-MAD relaxed all 3 distinct arrangements of the added and missing atoms. It then searched for distortions from 40 shaken starts, and PBEsol relaxed its lowest 3 minima and went on from the lowest. Each functional relaxed the atoms and the lattice itself, and went on downhill wherever a vibration at Γ was unstable, alone or with a strain, whose stiffness was taken from the learned potential. So only distortions with this cell's period were tried. Force constants are by central differences: along all 117 directions in PBEsol, and along the soft and polar ones (21 in r²SCAN+rVV10 and 26 in the LDA) in the others, with PBEsol's between the rest. Optical permittivities and Born charges are by perturbation theory, which VASP doesn't have for meta-GGAs. So each permittivity that is labelled r²SCAN+rVV10 has that functional's structure and forces, but PBEsol's optical part and Born charges on that structure. For fields of 1 MV/cm, the atoms are relaxed at fixed strain under the field's forces on their zero-field Born charges, with the symmetry that the field leaves. Gaps are on a finer mesh through Γ. A hybrid's is for the r²SCAN+rVV10 structure, as PBEsol's gap there plus the hybrid's change from it on a coarse mesh. The dielectric-dependent hybrid is PBE0 with its share of exact exchange set to 1 over PBEsol's mean optical permittivity there. In r²SCAN+rVV10 the force on an atom of Na has a numerical ripple as it crosses the real-space grid. That was measured by sliding the whole crystal rigidly, at one k-point, and taken off the force constants, though some of it remains in the structure and in the values in a field. ", "definitions": "Permittivities are relative and at fixed strain, for one domain with classical ions at 0 K, and have no part from moving walls, hopping defects or carriers. a, b and c are the conventional axes of the ideal perovskite structure, as this cell deforms them. Where it shears them, values along a, b and c are along the three perpendicular directions that lie nearest to them. A mean is a third of the trace. A numerical range is for every force constant being 0.1 eV/Å² stiffer or softer, and a permittivity is given as over a value where a direction that carries a dipole is too flat to resolve. The permittivity between two fields is the change in electric displacement over the change in field, each applied to the relaxed cell. An axis's soft mode is the lowest transverse vibration that gives at least a tenth of the ions' permittivity along it, or else the one that gives most. Where several give about a tenth, a slight change in the forces can change which that is. A negative frequency is an imaginary one. A polar distortion is one that allows a polarisation which the ions on their ideal sites wouldn't, and may be only a dopant's off-centring. Shifts are from the nearest ideal sites, less the anions' mean shift. Their polarisation has no part from the electrons, and includes that of the atoms that move around a dopant or vacancy, which isn't ferroelectricity. Space groups hold within 0.012 Å, and coordinations are Hoppe's effective ones. A cell's framework is the bonds of the cations on Ti's sites, up to 1.3 times each one's mean length. The cell counts as its phase while it keeps most of the ideal framework's bonds, gains few others, and keeps roughly its shape, so it may be tilted, distorted, or rebuilt around a dopant.", "known_errors": ["Against measurements, where the first method is judged by marks that were set beforehand. In these checks alone, a cell with any polar distortion counts as having a 1/ε of 0, since none of the measured crystals is ferroelectric.", "1/ε of titanates and KTaO₃ at room temperature, in r²SCAN+rVV10, PBEsol and the LDA: 5 values are off by a mean 46%, 61% and 32%, or with signs −43%, −61% and −12% (mark 20%). That misses. Scored again afterwards, with each polar cell's own permittivity: 5 values are off by a mean 36%, 42% and 32%, or with signs −33%, −41% and −12%.", "1/ε of rutile, titanates and BaZrO₃ under 50 K, in r²SCAN+rVV10, PBEsol and the LDA: 6 values are off by a mean 32%, 49% and 31%, or with signs −27%, −49% and −2.7% (mark 20%). That misses.", "1/ε between undoped oxides or their axes, in r²SCAN+rVV10, PBEsol and the LDA: 20 changes are off by 23%, 24% and 26% of their mean size (mark 50%); the sign is right in 20, 20 and 20 of 20 (mark 80%). That passes. Scored again afterwards, with each polar cell's own permittivity: 20 changes are off by 24%, 26% and 26% of their mean size; the sign is right in 20, 19 and 20 of 20.", "1/ε with doping or alloying, in rutile, perovskites and MgO, where Al in rutile has only a sign, in r²SCAN+rVV10, PBEsol and the LDA: 7 changes are off by 132%, 122% and 136% of their mean size (mark 50%); the sign is right in 8, 5 and 7 of 10 (mark 80%). That misses. Scored again afterwards, with each polar cell's own permittivity: 7 changes are off by 62%, 72% and 63% of their mean size; the sign is right in 8, 6 and 7 of 10.", "Whether a crystal, alloy or strained film is ferroelectric when cold, in r²SCAN+rVV10, PBEsol and the LDA: it's right in 17, 15 and 17 of 19 (mark 80%). That passes.", "SrTiO₃'s permittivity between ±1 MV/cm at room temperature, from a fit that is probably extrapolated, and which of two directions in rutile a field lowers more, in r²SCAN+rVV10, PBEsol and the LDA: 1 value is off by 39%, 54% and 17%, or with signs 39%, 54% and 17% (mark 30%); the sign is right in 1, 1 and 1 of 1 (mark 100%). That misses.", "Undoped oxides' soft modes at room temperature, in r²SCAN+rVV10, PBEsol and the LDA: 11 values are off by a mean 17%, 27% and 15%, or with signs −14%, −27% and −9% (mark 15%). That misses.", "Undoped oxides' lattice constants at room temperature, in r²SCAN+rVV10, PBEsol and the LDA: 12 values are off by a mean 0.2%, 0.3% and 1.2%, or with signs −0.2%, −0.3% and −1.2% (mark 0.5%). That passes.", "Undoped oxides' optical permittivity, which for the first method is PBEsol's on its structure, in r²SCAN+rVV10, PBEsol and the LDA: 7 values are off by a mean 15%, 16% and 15%, or with signs 15%, 16% and 15% (mark 10%). That misses.", "Undoped oxides' gaps, mostly optical ones, in HSE06, the dielectric-dependent hybrid, r²SCAN+rVV10, PBEsol and the LDA: 18 values are off by a mean 8%, 6%, 29%, 42% and 40%, or with signs −2.6%, 3.0%, −29%, −42% and −40% (mark 10%); 11 changes are off by 38%, 20%, 38%, 48% and 43% of their mean size (mark 50%); the sign is right in 10, 11, 10, 9 and 10 of 11 (mark 80%). That passes.", "Undoped SrTiO₃ is slightly ferroelectric here in r²SCAN+rVV10 and PBEsol, but not in the LDA, so a change that undoes this can raise its permittivity. The real crystal isn't polar even when cold, because of its ions' quantum motion, which is left out here.", "A ferroelectric cell's permittivity is that of one frozen domain. So a dopant or strain that makes it more polar can lower it here, and yet raise it at room temperature, by bringing the Curie point nearer. No such permittivity has a check against measurements.", "A finer k-mesh moved a soft mode's force constant by up to 0.1 eV/Å² in rutile, anatase and SrTiO₃, which is about 3% of a permittivity of 100, and 30% of one of 1,000. Equivalent axes can differ by as much. Four cases were repeated whole on finer meshes, which moved their gaps by under 1%.", "In the first 63 repeats in Quantum ESPRESSO, with other potentials, PBEsol's 1/ε differed by a median 3%. Soft crystals differed more: KTaO₃'s permittivity was about 330 here and 2,500 there, and BaO's 109 and 75.", "A doped cell is one arrangement, and not an average over them. So the arrangement, and the cell's shape, can decide the sign of a change, and of a trend with the share.", "The learned potential slightly favours polar forms. Of the first 135 cells that were searched again from another seed, two ended lower, by 1 and 4 meV per formula unit. "], "doubts": ["Some of these results are doubtful; see the notes after them."], "static_permittivity_along_a_b_c": {"r²SCAN+rVV10": [720, 720, 780], "PBEsol": [341, 341, 1020], "LDA": [550, 550, 283]}, "mean_static_permittivity": {"r²SCAN+rVV10": 740, "PBEsol": 570, "LDA": 459}, "principal_static_permittivities": {"r²SCAN+rVV10": [530, 610, 1070], "PBEsol": [225, 378, 1100], "LDA": [283, 550, 550]}, "optical_permittivity_along_a_b_c": {"PBEsol on the r²SCAN+rVV10 structure": [6.31, 6.31, 6.3], "PBEsol": [6.23, 6.23, 6.27], "LDA": [6.37, 6.37, 6.34]}, "along c (the most polarisable axis in PBEsol)": {"static_permittivity's_numerical_range": {"r²SCAN+rVV10": [560, "no upper bound"], "PBEsol": [630, "no upper bound"], "LDA": [254, 323]}, "permittivity_between_fields_of_±1_MV_per_cm": {"r²SCAN+rVV10": 218, "PBEsol": 255, "LDA": 170}, "polarisation_gained_in_each_field_uC_per_cm2": {"r²SCAN+rVV10": [19.18, 19.18], "PBEsol": [22.46, 22.46], "LDA": [14.98, 14.98]}, "energy_stored_in_each_field_J_per_cm3": {"r²SCAN+rVV10": [6.33, 6.33], "PBEsol": [7.37, 7.37], "LDA": [5.99, 5.99]}}, "soft_mode_along_a_b_c_per_cm": {"r²SCAN+rVV10": [38, 38, 38], "PBEsol": [33, 33, 33], "LDA": [50, 50, 66]}, "its_share_of_the_ions'_permittivity": {"r²SCAN+rVV10": [0.33, 0.33, 0.4], "PBEsol": [0.2, 0.2, 0.65], "LDA": [0.47, 0.47, 0.13]}, "the_cell's_lowest_and_highest_optical_vibration_per_cm": {"PBEsol": [33, 819]}, "gap_eV": {"r²SCAN+rVV10": 2.45, "PBEsol": 2.09, "LDA": 2.07, "HSE06": 3.57, "dielectric-dependent hybrid": 3.48}, "dielectric-dependent_hybrid's_share_of_exact_exchange": 0.159, "space_group": {"r²SCAN+rVV10": "C2, with a polar distortion", "PBEsol": "C2, with a polar distortion", "LDA": "P-4m2"}, "a_b_c_A": {"r²SCAN+rVV10": [3.881, 3.881, 3.9], "PBEsol": [3.875, 3.875, 3.896], "LDA": [3.834, 3.834, 3.868]}, "angles_deg": {"r²SCAN+rVV10": [90.0, 90.0, 90.0], "PBEsol": [90.0, 90.0, 90.1], "LDA": [90.0, 90.0, 90.0]}, "volume_per_formula_unit_A3": {"r²SCAN+rVV10": 58.74, "PBEsol": 58.51, "LDA": 56.86}, "mean_polar_shift_of_Ti_along_a_b_c_A": {"r²SCAN+rVV10": [0.029, -0.029, 0.0], "PBEsol": [0.046, -0.046, 0.0], "LDA": [0.0, 0.0, 0.0]}, "polarisation_of_the_ions'_shifts_by_formal_charges_uC_per_cm2": {"r²SCAN+rVV10": 6.1, "PBEsol": 9.8, "LDA": 0.0}, "mean_angle_at_the_anions_that_join_octahedra_deg": {"r²SCAN+rVV10": 170.1, "PBEsol": 168.5, "LDA": 168.3}, "what_explains_them_in_r²SCAN+rVV10": {"by_element": {"Sr": {"mean_bond_A": 2.723, "shortest_bond_A": 2.59, "coordination": 11.3, "largest_shift_A": 0.04, "mean_PBEsol_born_charge_along_a_b_c_e": [2.51, 2.51, 2.58]}, "Na": {"mean_bond_A": 2.741, "shortest_bond_A": 2.551, "coordination": 10.8, "largest_shift_A": 0.06, "mean_PBEsol_born_charge_along_a_b_c_e": [1.18, 1.18, 1.19]}, "La": {"mean_bond_A": 2.659, "shortest_bond_A": 2.57, "coordination": 11.0, "largest_shift_A": 0.03, "mean_PBEsol_born_charge_along_a_b_c_e": [4.16, 4.16, 4.11]}, "Ti": {"mean_bond_A": 1.95, "shortest_bond_A": 1.9, "coordination": 6.0, "largest_shift_A": 0.07, "mean_PBEsol_born_charge_along_a_b_c_e": [7.17, 7.17, 7.13]}, "O": {"largest_shift_A": 0.23, "mean_PBEsol_born_charge_along_a_b_c_e": [-3.24, -3.24, -3.24]}}, "framework's_bonds": {"ideal": 48, "lost": 0, "new": 0}, "valence_edge": {"over_the_mean_potential_at_the_oxygen_cores_eV": 122.16, "elements'_shares": {"O": 0.97}}, "conduction_edge": {"over_the_mean_potential_at_the_oxygen_cores_eV": 124.61, "elements'_shares": {"Ti": 0.93}}}, "changes": {"from": "perovskite SrTiO₃, stress-free", "1000 over the mean static permittivity": {"r²SCAN+rVV10": -0.1, "PBEsol": -1.3, "LDA": 0.7, "methods_agree_on_the_sign": "no"}, "the permittivity between fields of ±1 MV/cm along the most polarisable axis": {"r²SCAN+rVV10": -21.0, "PBEsol": -12.0, "LDA": -25.0, "methods_agree_on_the_sign": "yes"}, "the gap, in eV": {"r²SCAN+rVV10": 0.07, "PBEsol": -0.03, "LDA": 0.09, "HSE06": 0.08, "dielectric-dependent hybrid": 0.06, "methods_agree_on_the_sign": "no"}}, "r²SCAN+rVV10_structure": {"cell_A": [[7.762, -0.001, 0.001], [-0.001, 7.762, 0.001], [0.001, 0.001, 7.799]], "fractional_positions": {"Sr": "0.0016 0.9987 0.9978; 0.0011 0.9988 0.5003; 0.0011 0.4989 0.5000; 0.5014 0.9986 0.5000; 0.5013 0.4984 0.0022; 0.5012 0.4989 0.4997", "Na": "0.0038 0.4962 0.0000", "La": "0.5014 0.9986 0.0000", "Ti": "0.2505 0.2506 0.2492; 0.2494 0.2495 0.7508; 0.2492 0.7445 0.2491; 0.2494 0.7448 0.7514; 0.7552 0.2506 0.2486; 0.7555 0.2508 0.7509; 0.7553 0.7455 0.2488; 0.7545 0.7447 0.7512", "O": "0.2623 0.2377 0.0000; 0.9985 0.2225 0.2466; 0.2774 0.0014 0.2518; 0.2429 0.2571 0.5000; 0.9989 0.2748 0.7584; 0.2263 0.0018 0.7452; 0.2584 0.7652 0.9996; 0.9987 0.7793 0.2500; 0.2252 0.5011 0.2416; 0.2471 0.7455 0.4998; 0.9991 0.7285 0.7537; 0.2775 0.5015 0.7534; 0.7348 0.2416 0.0004; 0.4982 0.2737 0.2548; 0.7194 0.0012 0.2479; 0.7545 0.2529 0.5002; 0.4986 0.2226 0.7482; 0.7713 0.0016 0.7498; 0.7390 0.7610 0.0000; 0.4984 0.7287 0.2502; 0.7715 0.5009 0.2463; 0.7506 0.7494 0.5000; 0.4988 0.7806 0.7521; 0.7207 0.5013 0.7500"}}, "notes_on_the_results": {"doubts": ["In r²SCAN+rVV10 and PBEsol a vibration that carries a dipole is so soft that the static permittivity along c (the most polarisable axis in PBEsol) is uncertain by more than 20%.", "The functionals differ more than twofold on the static permittivity along c (the most polarisable axis in PBEsol).", "The cell has a polar distortion in r²SCAN+rVV10 and PBEsol but not in the LDA, so their static permittivities lie on opposite sides of a polar instability.", "In r²SCAN+rVV10 and PBEsol the cell is polar, so its permittivity may be a frozen ferroelectric's, and far from that at room temperature."]}, "run_times": ["a search with the learned potential PET-MAD (40 atoms): 381 s on 16 vCPUs (AMD EPYC).", "PBEsol relaxation in VASP, 4 runs (40 atoms): 412 to 1,152 s each on 32 vCPUs (AMD EPYC, Intel Xeon).", "PBEsol forces on displaced atoms in VASP, 7 runs (40 atoms): 1,208 to 2,299 s each on 32 vCPUs (AMD EPYC, Intel Xeon).", "r²SCAN+rVV10 relaxation in VASP, 2 runs (40 atoms): 907 to 1,807 s each on 32 vCPUs (AMD EPYC, Intel Xeon).", "PBEsol permittivity and Born charges by perturbation theory in VASP, 2 runs (40 atoms): 2,423 to 2,768 s each on 32 vCPUs (AMD EPYC).", "r²SCAN+rVV10 forces on displaced atoms in VASP, 5 runs (40 atoms): 998 to 2,160 s each on 32 vCPUs (AMD EPYC, Intel Xeon).", "r²SCAN+rVV10 forces on a crystal that slides across the grid in VASP (40 atoms): 1,665 s on 16 vCPUs (AMD EPYC).", "r²SCAN+rVV10 relaxation under constant forces in VASP, 5 runs (40 atoms): 506 to 2,154 s each on 32 vCPUs (AMD EPYC, Intel Xeon).", "r²SCAN+rVV10 levels on a fine mesh in VASP (40 atoms): 1,264 s on 32 vCPUs (AMD EPYC).", "PBEsol relaxation under constant forces in VASP (40 atoms): 1,095 s on 32 vCPUs (Intel Xeon).", "PBEsol levels on a fine mesh in VASP, 2 runs (40 atoms): 367 to 429 s each on 32 vCPUs (Intel Xeon).", "LDA relaxation in VASP (40 atoms): 700 s on 32 vCPUs (AMD EPYC).", "LDA forces on displaced atoms in VASP, 2 runs (40 atoms): 337 to 931 s each on 32 vCPUs (AMD EPYC, Intel Xeon).", "LDA permittivity and Born charges by perturbation theory in VASP (40 atoms): 2,677 s on 32 vCPUs (Intel Xeon).", "LDA relaxation under constant forces in VASP (40 atoms): 656 s on 32 vCPUs (AMD EPYC).", "LDA levels on a fine mesh in VASP (40 atoms): 405 s on 32 vCPUs (Intel Xeon).", "HSE06 single point in VASP (40 atoms): 1,082 s on 32 vCPUs (Intel Xeon).", "dielectric-dependent hybrid single point in VASP (40 atoms): 968 s on 32 vCPUs (AMD EPYC)."]}